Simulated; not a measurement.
{"formula": "CaHfO3", "space_group": "Cmcm", "property": "relaxed structure and formation energy", "method": {"name": "r²SCAN", "program": "dft", "known_error": "On oxides and halides in our tests, it missed measured formation enthalpies by 0.07 eV per atom and volumes by 1% on average. Its competing phases and elements may have used any of our builds. Put on one zero, their energies agreed within 0.13 meV per atom in nine of ten, but about one magnetic run in fifty ended in another state."}, "notes": ["A learned potential took the relaxation's first steps, and DFT finished it. No distortion of lower symmetry was looked for, except any that an order of spins or orbitals brings, so the crystal may be unstable against one.", "The values with spin–orbit coupling rest on a further run, with no atom moved. All the others leave it out.", "The hull is built from a list of measured and predicted phases of these elements, in the same method. Most of those were relaxed by a learned potential and then loosely by DFT, which in a few left the potential's cell as it was.", "In our tests the cohesive energies of 22 transition metals missed by 0.4 eV per atom on average, and a compound carries its elements' errors in proportion.", "A label such as Ca1 counts that element's sites, in the structure's order.", "The formation energy is relative to fcc Ca, hcp Hf and O₂ molecules.", "The gap in r²SCAN is typically 20 to 30% too narrow, by our tests."], "structure": {"cell": {"a": 7.967, "b": 8.032, "c": 8.041}, "sites": [["Ca", "4c", 0, 0.0071, 0.25], ["Ca", "4c", 0, 0.4819, 0.25], ["Hf", "8d", 0.25, 0.25, 0], ["O", "8e", 0.1864, 0, 0], ["O", "8f", 0, 0.3088, 0.5521], ["O", "8g", 0.1904, 0.2582, 0.25]], "relaxed_in": "r²SCAN", "before_relaxation": {"source": "a calculated one from the Alexandria database", "space_group": "Cmcm", "cell": {"a": 8.011, "b": 8.076, "c": 8.089}, "sites": [["Ca", "4c", 0, 0.007, 0.25], ["Ca", "4c", 0, 0.4824, 0.25], ["Hf", "8d", 0.25, 0.25, 0], ["O", "8e", 0.1873, 0, 0], ["O", "8f", 0, 0.3079, 0.5514], ["O", "8g", 0.1916, 0.2585, 0.25]]}}, "values": {"formation_energy_eV_per_atom": -3.622, "energy_above_hull_meV_per_atom": 32, "cohesive_energy_eV_per_atom": 7.02, "band_gap_eV": 4.57, "gap_is_direct": true, "least_direct_gap_eV": 4.57, "density_g_per_cm3": 6.88, "volume_Å3_per_atom": 12.86, "magnetic_order": "none", "formation_energy_with_spin_orbit_eV_per_atom": -3.62, "band_gap_with_spin_orbit_eV": 4.52, "least_direct_gap_with_spin_orbit_eV": 4.52, "dimensions_of_bonding": 3, "is_polar": false, "nearest_neighbours_Å": {"Hf–O": 2.07, "Ca–O": 2.32}, "neighbours": {"Ca1": "10 O (6 at 2.50 to 2.52 and 4 at 3.00 to 3.18 Å) [2 more O at 3.43 Å]", "Ca2": "6 O (2 at 2.32, 2 at 2.35 and 2 at 2.80 Å) [4 more O at 3.21 Å]", "Hf": "6 O (4 at 2.07 and 2 at 2.09 Å) [HfO₆ octahedron]", "O1": "2 Hf at 2.07 Å (152° apart) and 2 Ca at 2.50 Å", "O2": "2 Hf at 2.09 Å (145° apart) and 3 Ca (1 at 2.32, 1 at 2.80 and 1 at 3.00 Å)", "O3": "2 Hf at 2.07 Å (153° apart) and 3 Ca (1 at 2.35, 1 at 2.52 and 1 at 3.18 Å)"}, "shortest_distances_of_other_pairs_Å": {"Ca–Hf": 3.39, "Ca–Ca": 3.81, "Hf–Hf": 3.98}, "lowest_mixture_of_other_formulas": [{"formula": "Ca2HfO4", "space_group": "Pbam", "share_of_atoms": 0.583, "formation_energy_eV_per_atom": -3.527, "structure_is_from": "the Materials Project"}, {"formula": "Ca2Hf7O16", "space_group": "R-3", "share_of_atoms": 0.417, "formation_energy_eV_per_atom": -3.739, "structure_is_from": "the Materials Project"}], "energy_above_that_mixture_meV_per_atom": -7}, "measured": ["Measured on CaHfO3 (Pnma): formation enthalpy -433 kcal/mol (298 K)."], "notes_on_the_results": {"notes": ["Through its 10 O, Ca1 shares faces with 4 Hf, edges with 4 Ca and 4 Hf, and corners with 8 Ca. Through its 6 O, Ca2 shares edges with 4 Ca and 4 Hf, and corners with 4 Ca (Ca–O–Ca 91 to 152°) and 4 Hf. Through its 6 O, Hf shares faces with 2 Ca, edges with 4 Ca, and corners with 2 Ca and 6 Hf (Hf–O–Hf 145 to 153°).", "The crystal lies 32 meV per atom above another structure of this formula, one from the Materials Project in space group Pnma. That structure has a formation energy of −3.654 eV per atom and 12.7 Å³ per atom, and is listed with 20 atoms in its primitive cell. On its own mesh of k-points, that structure's gap is 5.0 eV in r²SCAN.", "The relaxed crystal is itself among the listed phases, one built by analogy with a form of SrHfO₃.", "No moments survive from a start with parallel spins.", "The band gap is direct, at Γ."]}, "run_times": {"relaxation_and_ground_state": ["The learned potential PET-MAD, first guess at the structure, which DFT may not use (20 atoms): 11 s on 4 vCPUs (Intel Xeon).", "r²SCAN single point, 3 runs (20 atoms): from 9 s (32 k-points) to 23 s (150 k-points) on 4 vCPUs (AMD EPYC), summing to 49 s.", "r²SCAN relaxation (20 atoms, 32 k-points, 5 steps): 20 s on 4 vCPUs (AMD EPYC).", "r²SCAN single point with band energies (20 atoms, 32 k-points, bands at 53 k-points): 9 s on 16 vCPUs (AMD EPYC).", "r²SCAN single point with band energies (20 atoms, 32 k-points, bands at 4 k-points): 10 s on 4 vCPUs (AMD EPYC).", "r²SCAN+SOC single point with band energies (20 atoms, 32 k-points, bands at 12 k-points): 18 s on 16 vCPUs (AMD EPYC).", "Together these used 13 vCPU-minutes."]}}